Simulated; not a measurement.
{"fragment": "Si2Cl6", "formula": "Si2Cl6", "face": "IrSi(011)", "about": "Part of a network of reactions for the thermal atomic layer deposition of IrSi on itself. The slab was cut from the crystal at rev-vdW-DF2's lattice (a = 5.556, b = 3.295, c = 6.265 Å), and is 7.4 Å thick, with its lowest 50% of atoms held and Si outermost. In rev-vdW-DF2 it had the lowest surface energy, by only 1 to 3%, of 38 endings of 9 low-index faces that aren't polar, each in its smallest cell, at chemical potentials midway between those of the film's equilibria with its two neighbouring solids. In rev-vdW-DF2's tests of this slab with Cl, CO and an adatom, a finer k-mesh than the energies' moved an energy of adsorption by up to 0.03 eV (1.6%), and more held layers by 0.07 eV (4.1%), where the percentages are of those energies' mean size.", "method": "Plane-wave PAW DFT. rev-vdW-DF2 made the structures and vibrations, from starts that learned potentials proposed, and r²SCAN+rVV10, optB88-vdW and RPBE are single points on those structures. optB88-vdW is close kin to rev-vdW-DF2, so their agreement shows little, and RPBE has no dispersion, so it binds large fragments too weakly. A star marks what is adsorbed. Each fragment is alone in its cell on a clean face, where a film that grows is crowded and rough. Energies are electronic, with no zero-point energy unless they say so. The slab is Ir48Si48, with its lowest 48 atoms held, in a cell of 1.57 nm² by 27.5 Å, with a dipole correction. Its k-mesh is 2×2 shifted for structures and 2×2 shifted for energies, which are extrapolated from a Gaussian smearing of 0.2 eV. Each energy had a search for lower electronic states. rev-vdW-DF2's also tested for a magnet, and the other methods have spin only where it found one. Free molecules and solids were relaxed in rev-vdW-DF2 too, in cells and meshes of their own, and each method has one cutoff for them and the slab. Atoms count as bonded within 1.22 times the sum of their covalent radii plus 0.1 Å, and hollows of different stacking aren't told apart. Wavenumbers are with the slab held still, so by the reduced mass the stretch of a bond to one of its atoms is too low, by up to about half where that atom is much the lighter.", "search": "The learned potential PET-MAD relaxed 112 starts, which were made by bringing the free molecule down onto the face, so a form that lies behind a barrier isn't among them. It then tried 96 changes to the lowest. Another learned potential relaxed 144 more starts. DFT relaxed 5 of the proposed structures.", "known_errors": ["Against 9 binding energies of H, O and small molecules on Ru, Rh and Ir, derived from measurements, the mean absolute error was 0.33 eV (29% of the mean size) in rev-vdW-DF2, 0.49 (43%) in r²SCAN+rVV10, 0.33 (29%) in optB88-vdW and 0.29 (25%) in RPBE. In rev-vdW-DF2, all of them were too strong. RPBE's error is mostly that of NH₃ and two alkanes, which it binds too weakly or not at all. In rev-vdW-DF2, 7 differences between them of over 0.2 eV (0.61 on average) were 25% off, and 100% had the right sign. So rev-vdW-DF2 missed our pass mark (0.2 eV and 25%, with differences under 50% off and 85% right in sign). Trends between faces are barely tested. No measured case had a halogen, a precursor or a large ligand, or was on Mo or a compound.", "A random 75 early fragments were searched again, about three times as hard and from another seed. In rev-vdW-DF2 that found a state over 0.1 eV lower (3% of a mean formation energy) in 6 of them, by at most 0.8 eV. The larger ones among them had had about 50 to 65 starts on PET-MAD, where later ones have 112."], "adsorption_energy_eV": {"reaction": "Si2Cl6(g) → Si2Cl6*", "rev-vdW-DF2": -0.56, "r²SCAN+rVV10": -0.66, "optB88-vdW": -0.72, "RPBE": 0.4, "range": "1.12 eV, 191% of their mean size (0.16 eV without RPBE)", "signs": "differ, but only by RPBE's"}, "formation_energy_eV": {"reaction": "6 HCl(g) + 2 SiH4(g) → Si2Cl6* + 7 H2(g)", "rev-vdW-DF2": -5.31, "r²SCAN+rVV10": -5.58, "optB88-vdW": -5.63, "RPBE": -3.61, "range": "2.02 eV, 40% of their mean size (0.32 eV without RPBE)", "signs": "agree"}, "desorption": {"about": "Whole, by detailed balance with an ideal gas, assuming that every collision sticks with no barrier, on 15 sites a nm². It may react sooner. The adsorbate's atoms vibrate harmonically on a rigid slab, with imaginary modes and those under 50 cm⁻¹ raised to that, which understates the entropy of what is loosely bound.", "°C": [200, 300, 400], "rev-vdW-DF2_zero_point_change_on_adsorbing_eV": 0.02, "free_energy_of_adsorption_at_10_Pa_eV": {"rev-vdW-DF2": [0.74, 1.0, 1.25], "r²SCAN+rVV10": [0.64, 0.9, 1.15], "optB88-vdW": [0.58, 0.84, 1.09]}, "log10_rate_constant_per_s": {"rev-vdW-DF2": [11.6, 12.4, 13.0], "r²SCAN+rVV10": [10.5, 11.5, 12.2], "optB88-vdW": [9.9, 11.0, 11.8], "range": [1.7, 1.4, 1.2]}, "unbound_at_this_structure_or_too_weakly_bound_for_a_rate_in": ["RPBE"]}, "in_rev-vdW-DF2": {"bonded": "no bond to the slab", "bonds_to_the_slab_Å": "none, and the nearest contact is 3.38 Å", "own_bonds_Å": {"Cl1–Si2": 2.05, "Si2–Cl3": 2.05, "Si2–Cl4": 2.05, "Si2–Si5": 2.35, "Si5–Cl6": 2.05, "Si5–Cl7": 2.05, "Si5–Cl8": 2.05}, "bader_charge_e": -0.05, "bader_charges_e": {"Cl1": -0.73, "Si2": 2.15, "Cl3": -0.71, "Cl4": -0.72, "Si5": 2.14, "Cl6": -0.73, "Cl7": -0.71, "Cl8": -0.72}, "work_function_eV": {"clean": 4.95, "with_it": 4.79}, "largest_move_of_a_slab_atom_Å": 0.01, "wavenumbers_cm-1": "8 12 17 24 29 33 38 65 68 115 116 124 163 165 196 197 225 327 429 554 560 566 580 589", "poses_and_their_eV_above_it_on_the_structures_mesh": [["no bond to the slab", 0.0], ["no bond to the slab", 0.04]], "structure_Å": "Cl1 0.00 0.00 2.66; Si2 1.13 0.96 4.07; Cl3 0.62 0.27 5.92; Cl4 3.11 0.59 3.71; Si5 0.77 3.29 3.99; Cl6 2.03 4.12 2.59; Cl7 1.17 4.10 5.82; Cl8 -1.18 3.69 3.47"}, "run_times": ["a search for a fragment's poses with the learned potential PET-MAD (104 atoms): 406 s on 16 vCPUs (AMD EPYC).", "relaxations with a learned potential, and not DFT (104 atoms): 21 s on one shared H100.", "rev-vdW-DF2 relaxation of a slab, 6 runs (96 to 104 atoms): 55 to 1,259 s each on 16 vCPUs (AMD EPYC, Intel Xeon).", "rev-vdW-DF2 single point on a slab, with a search for lower electronic states, 3 runs (96 to 104 atoms): 26 to 700 s each on 16 vCPUs (AMD EPYC, Intel Xeon).", "r²SCAN+rVV10 single point on a slab, with a search for lower electronic states, 2 runs (96 to 104 atoms): 152 to 161 s each on 16 vCPUs (AMD EPYC).", "optB88-vdW single point on a slab, with a search for lower electronic states, 2 runs (96 to 104 atoms): 31 to 33 s each on 16 vCPUs (AMD EPYC).", "RPBE single point on a slab, with a search for lower electronic states, 2 runs (96 to 104 atoms): 26 to 27 s each on 16 vCPUs (AMD EPYC).", "rev-vdW-DF2 force constants of an adsorbate by finite differences in the DFT code, 2 runs (104 atoms): 491 to 2,208 s each on 16 vCPUs (AMD EPYC, Intel Xeon)."]}